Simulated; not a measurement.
{"formula": "RbLiCoBr4", "space_group": "P2_1/m", "property": "refractive index and optical absorption", "method": {"name": "r²SCAN+U+rVV10 by independent particles, moved to HSE06's gap, without excitons, local fields, phonons or spin–orbit coupling", "program": "dft", "known_error": "We have no test on magnets, and in our tests on 54 other crystals with direct gaps over 1.2 eV, it missed the refractive index measured below the gap by 3% on average."}, "notes": ["In a magnet one shift for all transitions is crude, and those within an ion's own shell, which colour many such crystals, are missing.", "The onsets share the error of HSE06's gap. In our tests on 44 magnetic insulators of 3d metals, HSE06 missed the measured gap, mostly an edge of absorption, by 0.7 eV on average, and was usually too wide.", "Coordinates of k are in the reciprocal axes of the conventional cell.", "The remaining notes are on the crystal's structure and ground state.", "In our tests on five chlorides and bromides, the gap in r²SCAN with a U was up to 1.5 eV too narrow.", "r²SCAN+U+rVV10 can choose the wrong magnetic order, or give one to a crystal that really has none."], "structure": {"cell": {"a": 6.394, "b": 7.477, "c": 9.069, "beta": 105.78}, "sites": [["Rb", "2e", 0.2358, 0.25, 0.078], ["Li", "2e", 0.2996, 0.25, 0.6498], ["Co", "2e", 0.8122, 0.25, 0.6753], ["Br", "2e", 0.5082, 0.25, 0.4522], ["Br", "2e", 0.643, 0.25, 0.8879], ["Br", "4f", 0.0647, 0.0027, 0.7204]], "relaxed_in": "r²SCAN+U+rVV10 (U = 2.3 eV on Co)", "starting_structure": "a calculated one from the Alexandria database"}, "values": {"refractive_index_at_long_wavelengths": 1.74, "electronic_permittivity": 3.03, "refractive_index_at_589_nm": 1.77, "refractive_index_at_589_nm_by_polarisation": {"along b": 1.76, "at 16° from c": 1.76, "at 31° from a": 1.8}, "birefringence_at_long_wavelengths": 0.033, "birefringence_at_589_nm": 0.036, "abbe_number": 31, "onset_of_direct_absorption_at_1_per_μm_eV": 4.2, "onset_above_band_gap_eV": 0.34, "onset_of_direct_absorption_at_10_per_μm_eV": 4.89, "direct_absorption_at_589_nm_per_μm": 0, "efficiency_of_an_ideal_solar_cell_0.5_μm_thick_by_direct_absorption_percent": 0.0}, "ground_state": {"method": "r²SCAN+U+rVV10", "program": "dft", "energy_above_hull_meV_per_atom": 40, "magnetic_order": "antiferromagnetic"}, "notes_on_the_results": {"notes": ["Every transition is moved up by 1.01 eV, which makes the least direct gap 3.91 eV, as in HSE06. The band gap in HSE06 is 3.86 eV, and without phonons nothing is absorbed between the two.", "The transition across r²SCAN+U+rVV10's least direct gap, at the zone-boundary point k = (0, 0, 0.5), is forbidden or nearly so: its Kane energy 2|p|²/m is under 0.01 eV. The first transition at that point whose mean Kane energy is 1 eV or more lies 2.44 eV higher.", "Some polarisation reaches 1 per μm at 4.15 eV, and at 4.33 eV all of them do, a spread of 0.18 eV. The first polarisation lies nearly perpendicular to the ab plane and the last at 11° from a, 86° apart.", "Up to 11 eV, the mean ε₂, smoothed by 0.1 eV, has peaks of 0.91 at 5.0 eV and 4.6 at 9.8 eV."]}, "run_times": {"this_property": ["HSE06 single point with band energies (14 atoms, 24 k-points, bands at 4 k-points, spin-polarised): 53 s on 16 vCPUs (Intel Xeon).", "r²SCAN+U+rVV10 single point with independent-particle optics (14 atoms, 90 k-points, 141 bands, k·p interpolation between the k-points, spin-polarised): 2.4 min on 16 vCPUs (Intel Xeon).", "r²SCAN+U+rVV10 single point with independent-particle optics (14 atoms, 90 k-points, 1 k-point for the optics, 41 empty bands, spin-polarised): 2.1 min on 16 vCPUs (Intel Xeon).", "Together these used 87 vCPU-minutes."]}}